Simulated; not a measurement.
{"formula": "SnSe2", "space_group": "P-3m1", "property": "point defect", "of": {"defect": "O on Se's site"}, "method": {"name": "r²SCAN+rVV10 supercell at one k-point, searched from several starting structures in PBEsol, corrected for its size, and set against HSE06's band edges", "program": "VASP 6.6.1, with our DFT code for the band edges and the permittivity, and pydefect 0.10.1 for the correction", "known_error": "This sort of defect wasn't checked systematically, but donors' levels deeper than 0.1 eV were 0.4 eV from measured ones on average, and anion vacancies' 0.6 eV; formation energies were 0.5 eV off for Schottky and Frenkel pairs, nearly all in halides, and a like calculation of neutral oxygen vacancies was 0.8 eV off."}, "notes": ["Charges from +4 to −2 were calculated, in a supercell of 54 atoms whose images lie 11.5 Å apart. There, at one mean-value k-point, away from Γ, VASP relaxed 21 defect structures with PBEsol, and then, with r²SCAN+rVV10, the best at each charge that the defect held. A relaxation stops, often at its first step in the second functional, once it is predicted to gain under 4 meV more in the first or 8 meV in the second, and that gain is counted. One that runs out of steps may have up to 50 meV left. The size correction (after Kumagai and Oba) uses a static permittivity of 8 to 21 by axis."], "caution": "Some of these results are doubtful; see the notes after them.", "values": {"stable_charges": null, "transition_levels": null, "formation_energy_with_fermi_level_at_valence_band_top_eV": null, "formation_energy_with_fermi_level_in_mid_gap_eV": null}, "structure": {"cell": {"a": 3.825, "c": 6.232}, "sites": [["Sn", "1a", 0, 0, 0], ["Se", "2d", "1/3", "2/3", 0.2529]], "relaxed_in": "r²SCAN+rVV10", "starting_structure": "a measured one from the Crystallography Open Database"}, "ground_state": {"method": "r²SCAN+rVV10", "program": "our DFT code", "energy_above_hull_meV_per_atom": 0, "magnetic_order": "none"}, "notes_on_the_results": {"notes": ["The band edges are HSE06's, by our DFT code, 1.3 eV apart. Aligned by the mean electrostatic potential, HSE06's valence-band top lies 0.24 eV below r²SCAN+rVV10's, and its conduction-band bottom 0.16 eV above r²SCAN+rVV10's, whose gap is 0.90 eV with the supercell's settings. These values leave out spin–orbit coupling, which narrows the ground state's gap by 0.03 eV. Unless it is said below, a deep level stays put while those edges move, so its depth changes by that edge's shift.", "The defect's levels aren't settled, since at a charge of +4 the whole cell rearranged. Started from the same rearrangement, the perfect supercell gains nothing that matters in PBEsol, so the rearrangement is the defect's own, and reaches too far for this cell.", "The study goes on without counting those runs of the defect, so none of the numbers below is settled. As the Fermi level rises through the gap, the defect's charge goes from +4 to 0. (+4/0) isn't settled: at a charge of +3, no state was found that holds its electron, but with a calculated band mass of 0.34 free-electron masses that would be bound too tightly for a hydrogen-like model. Whatever that state's energy, the charges +4 and +2 cross 0.90 eV above the valence-band top and 0.40 eV below the conduction-band bottom. The charge of 0 may not be stable at all, since the state at a charge of +3 may lie lower.", "At a charge of 0, it has 3 Sn at 2.19 Å, where Se had 3 Sn at 2.71 Å, and lies 0.9 Å off the site. At a charge of +4, it has 1 Se at 1.81 Å and 2 Sn at 2.27 to 2.48 Å, where Se had 3 Sn at 2.71 Å, and lies 0.7 Å off the site, and one Se atom has moved 2.2 Å towards the defect's site.", "Formation energy, not settled: 0.99 eV with the Fermi level in mid-gap (−0.04 eV at the valence-band top and 0.99 eV at the conduction-band bottom), under the conditions of growth that favour the defect most, with chemical potentials, counted from the elements at 0 K, of −2.26 eV for O and 0.00 eV for Se, in equilibrium with solid SnO₂ from the Materials Project. Where the energy is below zero, the defect would form until it had moved the Fermi level.", "At a charge of +4 at least one starting structure didn't settle, or rearranged the whole cell, and is left out.", "These further numbers aren't settled. Another state at a charge of +4 isn't counted, since the whole cell rearranged. If it is counted, then by r²SCAN+rVV10's own states, at +4, +3, +2 and 0, (+4/0) lies 0.32 eV above the valence-band top, and (+4/+3) lies 0.27 eV inside the conduction band.", "No charge more positive than +4 was calculated, though it may reach one, so a level may be missing, and the formation energy too high. An electron that might trap itself beside it wasn't sought. Only the nearest neighbours are listed, so longer bonds may be left out.", "The remaining notes are on the crystal's structure and ground state.", "At its size, the gap in r²SCAN+rVV10 is typically 20 to 40% too narrow, by our tests, and can be under half the real one."]}, "run_times": {"this_property": ["Our DFT code, r²SCAN single point, 2 runs (3 atoms): 4 s (144 k-points) and 5 s (576 k-points) on 4 vCPUs (AMD EPYC).", "Our DFT code, r²SCAN single point with band energies, 4 runs (3 atoms): from 4 s (320 k-points, bands at 36 k-points) to 6 s (320 k-points, bands at 192 k-points) on 4 vCPUs (AMD EPYC), summing to 19 s.", "Our DFT code, HSE06 single point with band energies (3 atoms, 240 k-points, bands at 5 k-points): 42 s on 16 vCPUs (AMD EPYC).", "Our DFT code, r²SCAN DFPT Γ-point phonons, permittivity and Born charges with their ground state (3 atoms, 320 k-points, 320-point k-mesh for the density and further k-points of its own for the field's response): 48 s on 4 vCPUs (AMD EPYC).", "pydefect, finite-size charge corrections, 24 runs: 2 to 3 s each on 4 vCPUs (AMD EPYC), summing to 50 s.", "Its runs, timed or not, include those on the perfect crystal, and any on an element, but not those behind its hull of competing phases."]}}